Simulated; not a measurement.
{"formula": "Rb2BeCl4", "space_group": "P2_1/m", "property": "refractive index and optical absorption", "method": {"name": "r²SCAN+rVV10 by independent particles, moved to HSE06's gap, without excitons, local fields, phonons or spin–orbit coupling", "program": "dft", "known_error": "In our tests on 54 crystals with direct gaps over 1.2 eV, it missed the refractive index measured below the gap by 3% on average, while Abbe numbers were about a quarter too high, and absorption near the edge was often only half the measured."}, "notes": ["The onsets rest on HSE06's gap, which is too narrow in such halides, and leave out excitons, which lower a real edge and so take back part of that error. In our tests on five, that gap lay from 1.5 eV under the measured edge of absorption to 0.3 above it.", "The remaining notes are on the crystal's structure and ground state.", "The gap of a halide in r²SCAN+rVV10 is typically 25 to 35% too narrow, by our tests."], "caution": "The crystal's structure or ground state is in some doubt; see the notes after the results.", "values": {"refractive_index_at_long_wavelengths": 1.62, "electronic_permittivity": 2.63, "refractive_index_at_589_nm": 1.64, "birefringence_at_long_wavelengths": 0.005, "birefringence_at_589_nm": 0.006, "abbe_number": 56, "onset_of_direct_absorption_at_1_per_μm_eV": 7.09, "onset_above_band_gap_eV": 0.24, "onset_of_direct_absorption_at_10_per_μm_eV": 7.92, "direct_absorption_at_589_nm_per_μm": 0, "efficiency_of_an_ideal_solar_cell_0.5_μm_thick_by_direct_absorption_percent": 0.0}, "structure": {"cell": {"a": 6.513, "b": 6.812, "c": 9.153, "beta": 110.02}, "sites": [["Rb", "2e", 0.1985, 0.25, 0.0289], ["Rb", "2e", 0.3448, 0.25, 0.6011], ["Be", "2e", 0.8284, 0.25, 0.2294], ["Cl", "2e", 0.6082, 0.25, 0.3413], ["Cl", "2e", 0.6729, 0.25, 0.9895], ["Cl", "4f", -0.0202, 0.5093, 0.7132]], "relaxed_in": "r²SCAN+rVV10", "starting_structure": "a calculated one, made by putting other elements into a structure from the Materials Project or the Crystallography Open Database and relaxing it with the learned potential PET-OMat"}, "ground_state": {"method": "r²SCAN+rVV10", "program": "dft", "energy_above_hull_meV_per_atom": 13, "magnetic_order": "none"}, "notes_on_the_results": {"notes": ["Every transition is moved up by 0.73 eV, which makes the least direct gap 6.87 eV, as in HSE06. The band gap in HSE06 is 6.85 eV, and without phonons nothing is absorbed between the two.", "The transition across r²SCAN+rVV10's least direct gap, at Γ, is weak: its Kane energy 2|p|²/m is 0.78 eV, as a mean over polarisations. The first transition at that point whose mean Kane energy is 1 eV or more lies 0.21 eV higher.", "Some polarisation reaches 1 per μm at 6.98 eV, and at 7.21 eV all of them do, a spread of 0.23 eV. The first polarisation lies along b and the last at 24° from a, 90° apart.", "Up to 14 eV, the mean ε₂, smoothed by 0.1 eV, has peaks of 3.8 at 9.6 eV and 4.1 at 11.9 eV.", "The remaining notes are on the crystal's structure and ground state.", "The crystal's relaxation moved far from the starting structure.", "The crystal lies 13 meV per atom above another structure of this formula, one built by analogy with a form of Rb₂ZnCl₄, in space group Pnma."]}, "run_times": {"this_property": ["HSE06 single point with band energies (14 atoms, 18 k-points, bands at 7 k-points): 20 s on 16 vCPUs (Intel Xeon).", "r²SCAN+rVV10 single point with independent-particle optics (14 atoms, 54 k-points, 122 bands, k·p interpolation between the k-points): 87 s on 4 vCPUs (Intel Xeon).", "r²SCAN+rVV10 single point with independent-particle optics (14 atoms, 54 k-points, 1 k-point for the optics, 43 empty bands): 46 s on 4 vCPUs (Intel Xeon).", "Together these used 14 vCPU-minutes."]}}